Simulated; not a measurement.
{"formula": "Pb3Zr2TiO9", "space_group": "Cm", "property": "dielectric response", "method": {"name": "r²SCAN perturbation theory, at 0 K", "program": "dft", "known_error": "In our tests of r²SCAN on salts of Pb or Bi, without spin–orbit coupling, the static permittivity was typically 17% from the measured one and up to 68% (12 crystals), and no electronic permittivity under 10 was compared with a measurement."}, "notes": ["r²SCAN can greatly overstate the polar distortion of a salt of Pb or Bi, and the frequencies and the static permittivity may then be well off.", "The indices and the reflectance, at normal incidence, hold well below the gap and above the vibrations, and the polarisability is by Clausius and Mossotti's relation. A single permittivity is a mean over directions, and the single index and the reflectance follow from the mean electronic permittivity. The principal indices are listed lowest first, and the birefringence is their spread.", "Tensors have x along a and y in the plane of a and b, and a Born tensor is that of the atom at its site's listed position, with a row for each direction of the field. An element's sites are numbered in the structure's order.", "The listed frequencies are harmonic, at Γ and transverse, with each degenerate set given once. Stability away from Γ wasn't calculated.", "The static permittivity is for a cell that keeps its shape, so it leaves out any part from a piezoelectric strain.", "The remaining notes are on the crystal's structure and ground state.", "In a wide-gap oxide of Ti, V, Nb, Ta, Mo or W, the gap in r²SCAN is typically 0 to 15% below the measured edge of absorption, by our tests.", "With spin–orbit coupling a gap in r²SCAN is usually too narrow, so it needn't be nearer the real one than the gap without."], "structure": {"cell": {"a": 5.96, "b": 5.84, "c": 12.179, "beta": 90.65}, "sites": [["Pb", "2a", 0, 0, 0], ["Pb", "2a", 0.0036, 0, 0.3425], ["Pb", "2a", 0.0024, 0, 0.6864], ["Zr", "2a", 0.4472, 0, 0.1843], ["Zr", "2a", 0.4486, 0, 0.5276], ["Ti", "2a", 0.4715, 0, 0.8564], ["O", "2a", 0.3997, 0, 0.0159], ["O", "2a", 0.403, 0, 0.7053], ["O", "2a", 0.4046, 0, 0.3602], ["O", "4b", 0.1586, 0.2517, 0.8633], ["O", "4b", 0.1656, 0.2363, 0.1965], ["O", "4b", 0.1679, 0.2369, 0.5393]], "relaxed_in": "r²SCAN", "starting_structure": "a calculated one from the Materials Project"}, "values": {"static_permittivity": 57.0, "electronic_permittivity": 5.65, "ionic_permittivity": 51.4, "refractive_index": 2.38, "principal_refractive_indices": [2.308, 2.402, 2.417], "birefringence": 0.108, "reflectance_below_the_gap": 0.166, "electronic_polarisability_Å3_per_formula_unit": 30.7, "static_permittivity_tensor": [[28.7, 0, 18.9], [0, 71.4, 0], [18.9, 0, 71.1]], "electronic_permittivity_tensor": [[5.38, 0, 0.14], [0, 5.84, 0], [0.14, 0, 5.72]], "born_charges_e": [{"site": "Pb1", "mean": 3.42, "tensor": [[3.33, 0, 0.22], [0, 3.59, 0], [0.04, 0, 3.35]]}, {"site": "Pb2", "mean": 3.4, "tensor": [[3.26, 0, 0.03], [0, 3.31, 0], [-0.02, 0, 3.65]]}, {"site": "Pb3", "mean": 3.43, "tensor": [[3.29, 0, -0.15], [0, 3.46, 0], [0.05, 0, 3.54]]}, {"site": "Zr1", "mean": 5.85, "tensor": [[5.66, 0, 0.17], [0, 6.01, 0], [0.22, 0, 5.89]]}, {"site": "Zr2", "mean": 5.86, "tensor": [[5.69, 0, 0.34], [0, 6.01, 0], [0.2, 0, 5.86]]}, {"site": "Ti", "mean": 5.18, "tensor": [[4.18, 0, 0.3], [0, 6.01, 0], [0.46, 0, 5.34]]}, {"site": "O1", "mean": -3.04, "tensor": [[-2.56, 0, 0.01], [0, -1.95, 0], [-0.06, 0, -4.61]]}, {"site": "O2", "mean": -2.98, "tensor": [[-2.51, 0, -0.57], [0, -1.85, 0], [-0.54, 0, -4.59]]}, {"site": "O3", "mean": -3.07, "tensor": [[-2.56, 0, -0.26], [0, -2.05, 0], [-0.25, 0, -4.62]]}, {"site": "O4", "mean": -2.87, "tensor": [[-2.53, 0.9, -0.03], [1.17, -4.06, 0.35], [-0.1, 0.37, -2.03]]}, {"site": "O5", "mean": -3.07, "tensor": [[-3.17, 1.19, -0.02], [1.16, -3.61, 0.3], [0.04, 0.3, -2.44]]}, {"site": "O6", "mean": -3.08, "tensor": [[-3.2, 1.2, 0], [1.17, -3.6, 0.29], [0.01, 0.27, -2.44]]}], "infrared_active_frequencies_cm-1": [31, 40, 63, 66, 76, 83, 84, 92, 117, 123, 127, 137, 156, 178, 188, 205, 213, 222, 235, 237, 238, 246, 267, 270, 275, 295, 314, 316, 317, 325, 344, 419, 459, 494, 502, 510, 516, 551, 562, 598, 703, 727], "permittivity_that_each_adds": [0.17, 0.0, 0.14, 0.22, 16.7, 15.3, 0.0, 0.41, 0.01, 0.79, 0.01, 0.25, 0.85, 0.03, 0.94, 0.92, 4.25, 1.19, 0.04, 1.08, 0.84, 0.17, 2.3, 0.52, 0.01, 0.27, 0.0, 0.15, 0.59, 0.05, 0.92, 0.01, 0.02, 0.1, 0.05, 0.84, 0.76, 0.01, 0.26, 0.15, 0.0, 0.01], "other_optical_frequencies_cm-1": [], "highest_polar_longitudinal_frequency_cm-1": 735}, "ground_state": {"method": "r²SCAN", "program": "dft", "energy_above_hull_meV_per_atom": 32, "magnetic_order": "none"}, "notes_on_the_results": {"notes": ["Of the 51.4 that the ions add to the mean permittivity, 16.7 comes from the vibration at 76 cm⁻¹ (kinetic energy 42% O, 39% Pb and 15% Zr), 15.3 from that at 83 cm⁻¹ (44% O, 35% Pb and 17% Zr) and 4.25 from that at 213 cm⁻¹ (50% Zr and 43% O). The lowest vibration that adds 0.1 or more is at 31 cm⁻¹ (90% Pb), and adds 0.17. The polar vibrations' mean frequency, weighted by what each adds and taken over inverse squares, is 94 cm⁻¹.", "The lowest optical vibration's kinetic energy is 90% Pb, and the highest one's 91% O."]}, "run_times": {"this_property": ["r²SCAN DFPT Γ-point phonons, permittivity and Born charges with their ground state (15 atoms, 50 k-points, further k-points of its own for the field's response): 44 s on 16 vCPUs (AMD EPYC).", "r²SCAN DFPT Γ-point phonons with their ground state (15 atoms, 192 k-points): 1.7 min on 16 vCPUs (AMD EPYC).", "Together these used 39 vCPU-minutes."]}}